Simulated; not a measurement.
{"fragment": "Al(CH3)2", "formula": "AlC2H6", "covered_by": "CH3CH(CH3)O*, 5 in the cell, or 3.6 a nm²", "face": "Al₃Ti(110)", "about": "Part of a network of reactions for the thermal atomic layer deposition of Al3Ti on itself. The slab was cut from the crystal at rev-vdW-DF2's lattice (a = 3.833, c = 8.610 Å), and is 8.1 Å thick, with its lowest 57% of atoms held and Al outermost. In rev-vdW-DF2 it had the lowest surface energy of 23 endings of 9 low-index faces that aren't polar, each in its smallest cell, at chemical potentials midway between those of the film's equilibria with its two neighbouring solids. In rev-vdW-DF2's tests of this slab with Cl, CO and an adatom, a finer k-mesh than the energies' moved an energy of adsorption by up to 0.03 eV (1.9%), a wider cell (where the site was the same) by 0.007 eV (0.5%), and more held layers by 0.07 eV (4.5%), where the percentages are of those energies' mean size.", "method": "Plane-wave PAW DFT in our DFT code. rev-vdW-DF2 made the structures and vibrations, from starts that learned potentials proposed, and r²SCAN+rVV10, optB88-vdW and RPBE are single points on those structures. optB88-vdW is close kin to rev-vdW-DF2, so their agreement shows little. RPBE has no dispersion, so it binds large fragments too weakly, to the slab and to each other. A star marks what is adsorbed. Energies are electronic, with no zero-point energy unless they say so. PET-MAD ran with D3 dispersion. The slab is Al66Ti18, with its lowest 48 atoms held, in a cell of 1.40 nm² by 27.5 Å, with a dipole correction. Its k-mesh is 2×2 shifted for structures and 3×3 shifted for energies, which are extrapolated from a Gaussian smearing of 0.2 eV. Each energy had a search for lower electronic states. rev-vdW-DF2's also tested for a magnet, and the other methods have spin only where it found one. In a bond or a structure the slab's atoms are marked (s) and the layer's (l), and z is from the slab's highest atom under the layer alone. Atoms count as bonded within 1.22 times the sum of their covalent radii plus 0.1 Å, and hollows of different stacking aren't told apart. Wavenumbers are with the slab held still, so by the reduced mass the stretch of a bond to one of its atoms is too low, by up to about half where that atom is much the lighter. The layer is held still too, so the stretch of a heavy atom's bond to one of its light atoms can be several times too low. The layer's copies are spectators, and whatever the equation names is added to them. Every structure has that same count, which stay whole on the slab but are arranged anew, and its energy is taken against the layer alone, as its own search arranged it, which needn't be the lowest way. What is added can squeeze the spectators into the rest of a small cell, which can cost more than on a wide face at this coverage. Only a metal atom that is added, bare or in a complex, may bond to spectators, and not if one of its ligands is their like. Any other bond to one counts as another species, and so as another step. Whether such a layer would form, or last at a process's temperature, isn't tested here.", "the_layer_alone_in_rev-vdW-DF2": {"copies_by_their_bonds": {"O to 2 Al": 5}}, "known_errors": ["Against 9 binding energies of H, O and small molecules on Ru, Rh and Ir, derived from measurements, the mean absolute error was 0.33 eV (29% of the mean size) in rev-vdW-DF2, 0.49 (43%) in r²SCAN+rVV10, 0.33 (29%) in optB88-vdW and 0.29 (25%) in RPBE. In rev-vdW-DF2, all of them were too strong. RPBE's error is mostly that of NH₃ and two alkanes, which it binds too weakly or not at all. In rev-vdW-DF2, 7 differences between them of over 0.2 eV (0.61 on average) were 25% off, and 100% had the right sign. So rev-vdW-DF2 missed our pass mark (0.2 eV and 25%, with differences under 50% off and 85% right in sign). Trends between faces are barely tested. No measured case had a halogen, a precursor or a large ligand, or was on Mo or a compound.", "In all 26 whole reactions that were checked against tabulated enthalpies (of metal halides, carbonyls and RuO₄), all four methods put the way from the gaseous precursor to the film too far uphill, by a mean 1.6 to 1.9 eV a molecule (47% to 57% of the mean size). Their spread doesn't show this error, and how it's shared among the steps is unknown.", "That check is of clean faces. Among spectators only two values were checked, water's binding among O on Ru and CO's barrier to burning among O on Rh (with 0.44 of a layer, against the measured 0.5), and the mean absolute error was 0.18 eV (20% of the mean size) in rev-vdW-DF2, 0.33 (37%) in r²SCAN+rVV10, 0.18 (21%) in optB88-vdW and 0.27 (30%) in RPBE. These are too few for a pass.", "A lower arrangement may exist. A fragment that is no step's reactant has seldom had such a start.", "Of 161 random states and tops on covered faces, a search twice as long from another seed found one lower by over 0.1 eV for 29 (18%), by 1.12 eV at most, and only a higher one for 25. It found one for 1 of the 2 that had none.", "In 14 random cases with no spin in the narrower cells, VASP's r²SCAN+rVV10 gave the saddles' heights over their two ends within 0.008 eV of this program's on average (1.0% of their mean size), and 0.04 eV at worst."], "search": "The learned potential PET-MAD relaxed 68 starts, and then 32 changes to the lowest. Some were set aside, as it broke up (3 starts). Another learned potential relaxed the lowest again. DFT relaxed 4 of the proposed structures.", "reaction": "Al(solid) + 2 CH4(g) → Al(CH3)2* + H2(g)", "its_energy_eV": {"covered": {"rev-vdW-DF2": 0.63, "r²SCAN+rVV10": 0.59, "optB88-vdW": 0.4, "RPBE": 1.95, "range": "1.55 eV, 174% of their mean size (0.23 eV without RPBE)", "signs": "agree"}, "clean": {"rev-vdW-DF2": 0.46, "r²SCAN+rVV10": 0.5, "optB88-vdW": 0.34, "RPBE": 1.04}}, "rise_from_the_clean_face_eV": {"rev-vdW-DF2": 0.16, "r²SCAN+rVV10": 0.09, "optB88-vdW": 0.06, "RPBE": 0.91, "range": "0.85 eV, 279% of their mean size (0.10 eV without RPBE)", "signs": "agree"}, "in_rev-vdW-DF2": {"bonded": "Al to 2 Al and 1 Ti; Al to a spectator's O", "bonded_on_the_clean_face": "Al to 4 Al and 1 Ti", "bonds_to_the_slab_Å": {"Al1–Al(s)": [2.87, 3.08], "Al1–Ti(s)": [3.12]}, "own_bonds_Å": {"Al1–C2": 2.0, "C2–H3": 1.1, "C2–H4": 1.1, "C2–H5": 1.11, "Al1–C6": 2.0, "C6–H7": 1.1, "C6–H8": 1.1, "C6–H9": 1.11}, "bader_charge_e": 0.28, "bader_charges_e": {"Al1": 1.84, "C2": -0.68, "H3": -0.03, "H4": -0.03, "H5": -0.04, "C6": -0.67, "H7": -0.04, "H8": -0.04, "H9": -0.04}, "work_function_eV": {"the_layer_alone": 2.86, "with_it": 3.16}, "wavenumbers_cm-1": "80 102 124 145 165 190 217 229 270 556 557 579 625 645 710 1150 1157 1385 1389 1396 1401 2876 2892 2956 2957 2990 3003", "to_the_nearest_spectators_Å": ["Al1–O(l) 1.93", "H3–H(l) 2.06", "H8–H(l) 2.30"], "structure_Å": "Al1 0.00 0.00 1.78; C2 -1.69 0.45 2.74; H3 -2.61 0.10 2.26; H4 -1.70 0.12 3.80; H5 -1.74 1.55 2.77; C6 1.48 0.85 2.83; H7 2.49 0.72 2.40; H8 1.34 1.92 3.03; H9 1.47 0.34 3.81; Ti(s) -0.37 0.10 -1.31; Al(s) 1.00 2.23 -0.09; Al(s) 0.97 -2.10 0.08; O(l) 0.57 -1.84 1.91; H(l) -4.34 -0.63 3.12; H(l) 3.05 3.43 2.73"}, "doubts": ["Some of these results are doubtful; see the notes after them."], "notes_on_the_results": {"doubts": ["In rev-vdW-DF2 3 of 4 starts of Al(CH3)2* didn't stay as they were. The lowest of those became Al(CH3)* + CH3*, 0.27 eV below the given state, which may be short-lived.", "In rev-vdW-DF2 4 of 6 starts of Al(CH3)2* on the clean face didn't stay as they were. The lowest of those became Al(CH3)* + CH3*, 0.07 eV below the given state, which may be short-lived."]}, "run_times": ["a search for a fragment's layers with the learned potential PET-MAD (216 atoms): 9,091 s on 16 vCPUs (AMD EPYC).", "anneals by molecular dynamics, and relaxations with a learned potential, and not DFT (139 atoms): 122 s on one shared H100.", "relaxations with a learned potential, and not DFT, 2 runs (139 to 148 atoms): 2 to 3 s each on one shared H100.", "rev-vdW-DF2 relaxation of a slab in our DFT code, 9 runs (139 to 148 atoms): 126 to 512 s each on 16 vCPUs (AMD EPYC, Intel Xeon).", "rev-vdW-DF2 single point on a slab in our DFT code, with a search for lower electronic states, 3 runs (139 to 148 atoms): 31 to 284 s each on 16 vCPUs (AMD EPYC).", "a search for a fragment's poses with the learned potential PET-MAD (93 atoms): 332 s on 16 vCPUs (AMD EPYC).", "a search for a fragment's poses among spectators with the learned potential PET-MAD (148 atoms): 801 s on 16 vCPUs (Intel Xeon).", "r²SCAN+rVV10 single point on a slab in our DFT code, with a search for lower electronic states, 2 runs (139 to 148 atoms): 195 to 245 s each on 16 vCPUs (AMD EPYC, Intel Xeon).", "optB88-vdW single point on a slab in our DFT code, with a search for lower electronic states, 2 runs (139 to 148 atoms): 46 to 83 s each on 16 vCPUs (AMD EPYC).", "RPBE single point on a slab in our DFT code, with a search for lower electronic states, 2 runs (139 to 148 atoms): 39 to 91 s each on 16 vCPUs (AMD EPYC, Intel Xeon).", "rev-vdW-DF2 force constants of an adsorbate by finite differences in our DFT code, 2 runs (148 atoms): 380 to 493 s each on 16 vCPUs (AMD EPYC)."]}